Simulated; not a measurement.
{"formula": "MgB9N", "space_group": "R-3m", "property": "self-trapping of a carrier as a small polaron", "of": {"carrier": "electron"}, "method": {"name": "r²SCAN supercell at one k-point, searched from several distortions in PBEsol, with the carrier's self-interaction avoided by taking its energy from an orbital of the distorted, neutral cell and its forces from a run with a twentieth of it", "program": "VASP 6.6.1, with our DFT code for the permittivities", "known_error": "In 34 cases in oxides and halides, of which only three were free holes, it agreed with measurement on whether a carrier traps itself."}, "notes": ["Only a few of the crystal's bonds and sites were distorted, so a trap elsewhere isn't ruled out.", "The remaining notes are on the crystal's structure and ground state.", "The gap in r²SCAN is typically 20 to 30% too narrow, by our tests."], "values": {"trapping_energy_eV": 0.0}, "structure": {"cell": {"a": 5.478, "c": 19.987}, "sites": [["Mg", "6c", 0, 0, 0.1959], ["B", "18h", 0.1059, 0.8941, 0.5362], ["B", "18h", 0.1078, 0.8922, 0.0676], ["B", "18h", 0.1562, 0.8438, 0.6827], ["N", "6c", 0, 0, 0.3004]], "relaxed_in": "r²SCAN", "starting_structure": "a measured one from the Crystallography Open Database"}, "ground_state": {"method": "r²SCAN", "program": "our DFT code", "energy_above_hull_meV_per_atom": 0, "magnetic_order": "none"}, "notes_on_the_results": {"notes": ["The supercell has 88 atoms, and its images lie 9.2 Å apart. In that cell, at one mean-value k-point, away from Γ, VASP relaxed five starting distortions with PBEsol, in which none bound the electron, and then the likeliest of them with r²SCAN. In r²SCAN, at that k-point, the undistorted cell's lowest empty orbital is 83% on B and 15% on Mg, counting only what lies within spheres about the atoms, which would miss much of it if it is s-like.", "No self-trapped electron was found. From the likeliest starting structure it spread too far to count as localised in both functionals, even when the forces that it exerts on the atoms were artificially increased. So the trapping energy is given as 0. A large polaron, wider than the cell, isn't ruled out.", "A starting distortion around a single atom was calculated for B, and for no other element. A lower state may have been missed, since the starting structures covered not the site of Mg."]}, "run_times": {"this_property": ["Our DFT code, r²SCAN single point (22 atoms, 108 k-points): 7 s on 4 vCPUs (Intel Xeon 6975P-C).", "Our DFT code, r²SCAN DFPT Γ-point phonons, permittivity and Born charges with their ground state (22 atoms, 108 k-points, 108-point k-mesh for the density and further k-points of its own for the field's response): 21 s on 16 vCPUs (AMD EPYC).", "pydefect, finite-size charge corrections: 2 s on 4 vCPUs (AMD EPYC)."]}}